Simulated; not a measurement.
{"formula": "Bi2TeO6", "space_group": "P2_1/c", "property": "Bader charges", "method": {"name": "r²SCAN, with Bader's analysis of the density", "program": "our DFT code", "known_error": "In our tests on over 100 crystals, our DFT code's and VASP's mean charges of an element differed by 0.01 e in the median, and by about 0.3 e at most, in perchlorates, where our DFT code's match a calculation with all the electrons."}, "notes": ["A Bader charge is not an oxidation state: in a salt it's usually smaller, and in an alloy it also counts how the atoms share the space.", "Our own script averages the atoms' charges, and gives any maximum of the density on a bond between two like atoms of a non-metal or metalloid to those atoms.", "The values leave out spin–orbit coupling.", "The remaining notes are on the crystal's structure and ground state.", "With spin–orbit coupling a gap in r²SCAN is usually too narrow, so it needn't be nearer the real one than the gap without."], "caution": "The crystal's structure or ground state is in some doubt; see the notes after the results.", "values": {"mean_charges_e": {"Bi": 1.99, "Te": 3.4, "O": -1.23}, "mean_basin_volumes_Å3": {"Bi": 21.1, "Te": 8.3, "O": 15.5}}, "structure": {"cell": {"a": 5.453, "b": 6.813, "c": 9.426, "beta": 123.48}, "sites": [["Bi", "4e", 0.2901, 0.1055, 0.7693], ["Te", "2a", 0, 0, 0], ["O", "4e", 0.1354, 0.0913, 0.2248], ["O", "4e", 0.2648, 0.7799, 0.0977], ["O", "4e", 0.3117, 0.1455, 0.0067]], "relaxed_in": "r²SCAN", "starting_structure": "a calculated one from the Open Quantum Materials Database"}, "ground_state": {"method": "r²SCAN", "program": "our DFT code", "energy_above_hull_meV_per_atom": 27, "magnetic_order": "none"}, "notes_on_the_results": {"notes": ["The remaining notes are on the crystal's structure and ground state.", "The crystal's relaxation moved far from the starting structure.", "The crystal lies 27 meV per atom above another structure of this formula, one from our own calculations in space group P2_1/c too but with its atoms arranged differently.", "Another structure of this formula, one from the Materials Project in space group Cmce, lies 19 meV per atom below the crystal.", "Without spin–orbit coupling, a wide gap in r²SCAN of an oxide of Bi is typically within about 10% of the measured edge of absorption."]}, "run_times": {"this_property": ["Our DFT code, r²SCAN single point with Bader charges (18 atoms, 144 k-points): 14 s on 16 vCPUs (AMD EPYC)."]}}